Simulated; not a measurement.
{"formula": "MgCo2Ge", "space_group": "Fm-3m", "property": "Bader charges", "method": {"name": "r²SCAN, with Bader's analysis of the density", "program": "our DFT code", "known_error": "In our tests on over 100 crystals, our DFT code's and VASP's mean charges of an element differed by 0.01 e in the median, and by about 0.3 e at most, in perchlorates, where our DFT code's match a calculation with all the electrons."}, "notes": ["A Bader charge is not an oxidation state: in a salt it's usually smaller, and in an alloy it also counts how the atoms share the space.", "Our own script averages the atoms' charges, and gives any maximum of the density on a bond between two like atoms of a non-metal or metalloid to those atoms.", "Electrons between the atoms, as in an electride, count as an atom's unless the density has a maximum there.", "The remaining notes are on the crystal's structure and ground state.", "r²SCAN puts the magnetic metals Cr, Fe and Co too low in energy beside many of their compounds, so one that has been made can seem unstable, most of all where that element is among its competing phases.", "r²SCAN can give a metal moments that are too large, or that the real one lacks, and can choose the wrong order."], "caution": "The crystal's structure or ground state is in some doubt; see the notes after the results.", "values": {"mean_charges_e": {"Mg": 1.6, "Co": -0.57, "Ge": -0.45}, "mean_basin_volumes_Å3": {"Mg": 4.7, "Co": 14.1, "Ge": 15.8}}, "structure": {"cell": {"a": 5.798}, "sites": [["Mg", "4a", 0, 0, 0], ["Co", "8c", 0.25, 0.25, 0.25], ["Ge", "4b", 0.5, 0.5, 0.5]], "relaxed_in": "r²SCAN", "starting_structure": "a calculated one from the Alexandria database"}, "ground_state": {"method": "r²SCAN", "program": "our DFT code", "energy_above_hull_meV_per_atom": 130, "magnetic_order": "antiferromagnetic"}, "notes_on_the_results": {"notes": ["The remaining notes are on the crystal's structure and ground state.", "In its magnetic order, a distortion strains the crystal by up to 2.7%, which is averaged out in the structure that is given."]}, "run_times": {"this_property": ["Our DFT code, r²SCAN single point with Bader charges (8 atoms, 864 k-points, spin-polarised): 86 s on 4 vCPUs (Intel Xeon)."]}}